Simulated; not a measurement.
{"material": "amorphous SiO₂/largely crystalline HfO₂ with an oxide layer of 75% Al and 25% Ti", "family": "dipole layers between amorphous silica and largely crystalline hafnia", "design": {"dopant": "Al", "codopant": "Ti", "share": 25}, "added_cations_1e14_per_cm2": {"Al": 5.44, "Ti": 1.81}, "method": "Learned potentials made this structure. NEP89 quenched the two films, and PET-MAD relaxed them, and then, with every mass set to 25 u, melted the middle of the stack at 5000 K, held it at 3200 K for 4.5 ps, cooled it to 1400 K in 9 ps and then to 100 K, and relaxed it. r²SCAN at 500 eV (PAW, Γ point, dipole correction) then relaxed it for up to 12 steps, towards 0.12 eV/Å. Atoms tagged 0 stayed where the potentials put them, and those tagged 2 moved as one body. The undoped stacks' and crystalline oxides' values were calculated beforehand in the DFT code, with the same PAW files. A threshold shift is the vacuum step of a blank, which is the same stack with a layer of HfO₂, less this stack's.", "check_against_measurements": "This method missed its check: for six elements, differences between mean shifts were 0.32 V off, where 0.25 was allowed and predicting no change gives 0.44. That supports a large change's direction, and not its size. The other quantities are unchecked. Measured with Al alone, in other stacks: +40 mV for each 10¹⁴/cm² (Suarez-Segovia et al., IEEE Electron Device Letters), and +0.12 V for 0.56 nm of its oxide (Zheng et al., IEEE Transactions on Electron Devices, 2022). Measured with Ti alone, in other stacks: about +0.25 V for 1 nm of its oxide (Maeng et al., Applied Physics Letters 96, 082905, 2010).", "limits": "There is no silicon channel, gate metal or fixed charge, and the layer was put at the interface by hand. The potentials have no explicit long-range electrostatics. PET-MAD's energies favour large dipoles more than r²SCAN's do, so it probably exaggerates differences between layers. The slab's free faces can set its gap. The melt's height is fixed by an assumed volume for each oxide, which the added thickness mostly repeats.", "note": "This is one small glass. Its step scatters from glass to glass by 0.6 to 1.2 V, depending on the layer, so only the mean of many is a prediction. A state's shares are as the DFT code divides it among the atoms, and another division would give other shares.", "zero_of_the_shifts": "The blank only adds HfO₂ to HfO₂, which should shift nothing, yet its vacuum step lies 0.26 ± 0.05 V from that of the stack with no layer, for an unknown cause. So the zero of these shifts is unsure by about that much, and those from the blank were mostly more negative than the measured ones.", "threshold_shift_of_all_cells_V": {"mean": 0.167, "standard_error": 0.069, "cells": 128, "mean_from_the_stack_with_no_layer": 0.431}, "r2SCAN": {"vacuum_step_hafnia_less_silica_eV": -0.804, "slab_gap_eV": 4.032, "highest_filled_state_shares": {"O": 0.95, "Si": 0.0, "Hf": 0.03, "Ti": 0.01, "Al": 0.01}, "lowest_empty_state_shares": {"O": 0.2, "Si": 0.0, "Hf": 0.04, "Ti": 0.76, "Al": 0.0}, "threshold_shift_V": -1.021, "largest_force_left_eV_per_angstrom": 0.109, "dopants": {"Al": {"effective_coordination_number": 4.05, "oxygen_bond_angstrom": 1.775, "share_of_its_oxygens_on_Si": 0.3, "share_of_its_oxygens_on_Hf": 0.65}, "Ti": {"effective_coordination_number": 4.17, "oxygen_bond_angstrom": 1.837, "share_of_its_oxygens_on_Si": 0.33, "share_of_its_oxygens_on_Hf": 0.44}}, "Si_O_Si_bridges": 41, "oxygens_on_one_Si": 13, "O_O_bonds": 0}, "structure_from_the_learned_potentials": {"cell_angstrom": [10.5, 10.5, 29.0], "elements": "O Si O O O O O O Si Si O O O Si O O O Si O O Si O O O Si Si O Si Si Si Si O O O O O O Si Si O Si O Si O O O O O Si Si O O O Si O O O Si O O Si O Si O O Si Si O O O O O Hf O O O Hf O O O O O O O O O Hf O Hf O O O O O O O Hf O O O O O Hf O Hf O O O Hf O Hf Hf Hf O O O Hf O Hf Hf O O O Hf Hf O Hf O Hf O O Hf O O O Hf O Hf Hf Hf O Hf O O O O Ti Al O O Al O Ti O Al Al O O O O O Al O Al O", "tags": "110000110001111101010001101100011000100010010101110001001001010101101000212111222211222212122122111221111212222212121111211221222122111112122111111111111111111111111", "positions_angstrom": [[9.22, 3.724, 12.2], [0.738, 1.195, 9.489], [7.84, 9.416, 5.875], [8.157, 5.403, 7.664], [1.144, 0.239, 6.122], [3.814, 4.537, 5.862], [7.467, 7.715, 10.991], [6.513, 1.03, 9.976], [5.002, 1.686, 6.397], [2.759, 5.348, 6.825], [5.724, 2.92, 5.651], [7.965, 0.996, 13.635], [5.706, 2.082, 12.985], [6.357, 0.705, 13.589], [7.181, 5.327, 11.928], [5.108, 7.225, 12.054], [7.448, 3.324, 9.173], [8.766, 5.151, 11.615], [1.737, 1.59, 8.244], [4.093, 10.36, 9.757], [8.158, 5.497, 6.036], [0.932, 2.723, 5.924], [3.029, 6.828, 6.243], [9.141, 5.074, 10.017], [8.986, 7.983, 11.582], [9.995, 9.21, 8.927], [9.885, 8.486, 10.33], [0.088, 2.904, 11.838], [6.322, 9.556, 6.441], [4.019, 7.942, 6.859], [8.679, 4.283, 8.714], [5.623, 5.804, 10.023], [9.494, 6.518, 12.114], [1.177, 5.092, 6.724], [6.14, 9.698, 8.059], [0.122, 8.522, 5.879], [0.066, 1.489, 12.604], [4.744, 5.787, 8.721], [5.435, 4.437, 6.106], [9.903, 0.354, 8.977], [6.316, 6.568, 11.299], [5.652, 0.36, 5.78], [0.051, 3.935, 6.501], [3.896, 3.982, 12.903], [9.838, 3.474, 7.896], [5.116, 3.158, 10.553], [8.956, 8.503, 7.915], [1.621, 0.24, 10.471], [3.101, 0.129, 11.133], [6.128, 2.548, 9.489], [4.578, 7.365, 8.295], [5.369, 8.294, 6.027], [9.338, 4.465, 5.548], [8.716, 7.741, 16.468], [8.583, 6.984, 5.636], [2.973, 9.179, 6.768], [0.21, 2.509, 10.253], [1.333, 9.26, 6.725], [5.412, 1.902, 7.942], [3.438, 1.603, 11.71], [9.041, 8.372, 6.293], [5.977, 9.978, 12.635], [1.845, 1.586, 6.624], [1.097, 3.965, 15.055], [5.596, 4.886, 7.668], [4.531, 2.747, 12.109], [5.491, 0.159, 9.126], [3.397, 1.702, 6.214], [3.325, 9.454, 12.169], [3.217, 5.222, 8.407], [0.969, 8.95, 8.282], [6.674, 5.241, 5.407], [6.5, 7.696, 23.167], [2.853, 8.911, 15.934], [10.456, 5.958, 23.54], [1.325, 2.411, 19.792], [1.273, 7.564, 15.517], [9.282, 2.498, 19.916], [2.398, 9.454, 23.587], [5.203, 9.445, 23.536], [2.717, 4.199, 21.763], [10.497, 4.21, 21.577], [4.052, 9.564, 19.881], [6.624, 2.385, 19.771], [2.399, 5.948, 23.581], [7.973, 0.7, 21.776], [6.499, 0.697, 23.163], [7.645, 9.45, 23.593], [0.152, 4.322, 19.481], [0.004, 0.701, 21.58], [1.478, 5.936, 19.463], [10.449, 2.461, 23.531], [2.723, 0.699, 21.772], [5.933, 0.387, 15.115], [5.254, 7.691, 21.578], [7.975, 7.704, 21.782], [5.481, 0.652, 19.427], [6.571, 9.473, 19.561], [0.798, 9.02, 17.254], [5.246, 4.196, 21.57], [2.393, 2.453, 23.582], [9.452, 0.865, 17.871], [0.186, 0.698, 19.525], [5.117, 6.451, 17.434], [2.766, 2.408, 18.388], [0.005, 7.715, 21.587], [5.088, 9.075, 17.346], [7.969, 4.205, 21.77], [3.837, 5.948, 22.054], [7.64, 2.45, 23.582], [9.087, 5.954, 22.066], [1.249, 4.202, 23.16], [5.386, 4.029, 19.502], [5.252, 0.692, 21.575], [3.986, 0.846, 17.975], [5.202, 5.941, 23.532], [5.089, 7.827, 19.283], [7.796, 6.442, 16.261], [2.955, 5.714, 17.906], [0.332, 7.679, 19.382], [5.198, 2.449, 23.529], [1.376, 9.542, 19.617], [5.036, 8.089, 14.519], [1.255, 7.704, 23.17], [1.25, 0.703, 23.165], [4.336, 5.868, 19.853], [3.838, 9.449, 22.059], [7.645, 5.947, 23.591], [9.083, 2.454, 22.057], [3.075, 7.692, 18.39], [10.455, 9.462, 23.551], [3.833, 2.45, 22.052], [4.084, 2.435, 19.973], [9.517, 5.931, 19.977], [6.722, 1.012, 17.714], [2.17, 4.789, 13.64], [9.309, 7.65, 18.028], [6.495, 4.198, 23.158], [2.764, 9.642, 17.945], [9.091, 9.454, 22.071], [2.724, 7.702, 21.775], [8.072, 2.475, 18.291], [1.482, 0.916, 17.642], [9.3, 9.366, 19.907], [0.788, 6.167, 16.88], [6.927, 4.314, 18.165], [9.563, 0.254, 13.478], [0.416, 4.457, 16.547], [9.187, 9.127, 12.693], [6.994, 7.101, 18.983], [6.36, 10.173, 16.6], [9.784, 7.932, 15.317], [4.344, 7.749, 16.047], [1.615, 6.668, 13.793], [6.829, 5.983, 17.601], [4.798, 8.721, 12.854], [9.604, 3.855, 17.63], [7.77, 9.07, 16.905], [4.089, 3.948, 17.953], [1.62, 4.005, 17.8], [10.354, 0.242, 15.083], [0.119, 0.092, 16.742], [3.109, 6.288, 15.928], [7.978, 8.645, 18.871], [1.256, 3.946, 12.162]]}, "structure_after_r2SCAN": {"cell_angstrom": [10.5, 10.5, 29.0], "elements": "O Si O O O O O O Si Si O O O Si O O O Si O O Si O O O Si Si O Si Si Si Si O O O O O O Si Si O Si O Si O O O O O Si Si O O O Si O O O Si O O Si O Si O O Si Si O O O O O Hf O O O Hf O O O O O O O O O Hf O Hf O O O O O O O Hf O O O O O Hf O Hf O O O Hf O Hf Hf Hf O O O Hf O Hf Hf O O O Hf Hf O Hf O Hf O O Hf O O O Hf O Hf Hf Hf O Hf O O O O Ti Al O O Al O Ti O Al Al O O O O O Al O Al O", "tags": "110000110001111101010001101100011000100010010101110001001001010101101000212111222211222212122122111221111212222212121111211221222122111112122111111111111111111111111", "positions_angstrom": [[9.223, 3.717, 12.203], [0.739, 1.191, 9.489], [7.84, 9.416, 5.875], [8.157, 5.403, 7.664], [1.144, 0.239, 6.122], [3.814, 4.537, 5.862], [7.462, 7.687, 10.956], [6.527, 1.024, 9.964], [5.002, 1.686, 6.397], [2.759, 5.348, 6.825], [5.724, 2.92, 5.651], [7.96, 1.01, 13.581], [5.689, 2.056, 12.968], [6.358, 0.676, 13.538], [7.174, 5.312, 11.93], [5.097, 7.223, 12.007], [7.448, 3.324, 9.173], [8.761, 5.143, 11.62], [1.737, 1.59, 8.244], [4.102, 10.347, 9.761], [8.158, 5.497, 6.036], [0.932, 2.723, 5.924], [3.029, 6.828, 6.243], [9.134, 5.069, 10.021], [8.972, 7.966, 11.558], [9.995, 9.21, 8.927], [9.887, 8.463, 10.318], [0.102, 2.914, 11.836], [6.322, 9.556, 6.441], [4.019, 7.942, 6.859], [8.679, 4.283, 8.714], [5.631, 5.779, 10.013], [9.48, 6.514, 12.115], [1.177, 5.092, 6.724], [6.14, 9.698, 8.059], [0.122, 8.522, 5.879], [0.106, 1.504, 12.614], [4.744, 5.787, 8.721], [5.435, 4.437, 6.106], [9.903, 0.354, 8.977], [6.313, 6.546, 11.286], [5.652, 0.36, 5.78], [0.051, 3.935, 6.501], [3.912, 3.978, 12.871], [9.838, 3.474, 7.896], [5.11, 3.138, 10.537], [8.956, 8.503, 7.915], [1.617, 0.222, 10.456], [3.094, 0.115, 11.12], [6.134, 2.541, 9.482], [4.578, 7.365, 8.295], [5.369, 8.294, 6.027], [9.338, 4.465, 5.548], [8.696, 7.598, 16.369], [8.583, 6.984, 5.636], [2.973, 9.179, 6.768], [0.2, 2.498, 10.254], [1.333, 9.26, 6.725], [5.412, 1.902, 7.942], [3.427, 1.59, 11.692], [9.041, 8.372, 6.293], [5.978, 9.965, 12.559], [1.845, 1.586, 6.624], [1.084, 3.916, 14.961], [5.596, 4.886, 7.668], [4.523, 2.729, 12.086], [5.491, 0.16, 9.123], [3.397, 1.702, 6.214], [3.318, 9.445, 12.162], [3.217, 5.222, 8.407], [0.969, 8.95, 8.282], [6.674, 5.241, 5.407], [6.54, 7.533, 23.071], [2.86, 8.768, 15.86], [10.496, 5.794, 23.445], [1.367, 2.244, 19.696], [1.254, 7.453, 15.468], [9.318, 2.342, 19.826], [2.438, 9.29, 23.492], [5.243, 9.282, 23.441], [2.757, 4.035, 21.668], [10.537, 4.046, 21.482], [4.08, 9.404, 19.785], [6.66, 2.235, 19.69], [2.439, 5.784, 23.486], [8.012, 0.536, 21.68], [6.538, 0.533, 23.068], [7.684, 9.286, 23.498], [0.189, 4.162, 19.392], [0.043, 0.537, 21.485], [1.518, 5.777, 19.384], [10.488, 2.297, 23.436], [2.762, 0.535, 21.677], [5.94, 0.304, 15.048], [5.293, 7.527, 21.483], [8.015, 7.54, 21.687], [5.512, 0.501, 19.339], [6.594, 9.316, 19.463], [0.794, 8.869, 17.174], [5.286, 4.032, 21.475], [2.432, 2.289, 23.487], [9.47, 0.71, 17.796], [0.219, 0.536, 19.437], [5.116, 6.293, 17.321], [2.789, 2.251, 18.282], [0.045, 7.551, 21.492], [5.099, 8.922, 17.246], [8.009, 4.041, 21.675], [3.877, 5.784, 21.958], [7.68, 2.286, 23.486], [9.127, 5.79, 21.971], [1.289, 4.038, 23.065], [5.407, 3.869, 19.406], [5.292, 0.529, 21.48], [4.011, 0.684, 17.89], [5.242, 5.778, 23.437], [5.11, 7.665, 19.198], [7.772, 6.306, 16.144], [2.98, 5.556, 17.802], [0.341, 7.506, 19.272], [5.238, 2.285, 23.434], [1.4, 9.377, 19.529], [5.072, 8.047, 14.457], [1.295, 7.54, 23.075], [1.289, 0.539, 23.07], [4.369, 5.702, 19.756], [3.878, 9.286, 21.964], [7.684, 5.783, 23.496], [9.122, 2.29, 21.962], [3.11, 7.53, 18.286], [10.494, 9.298, 23.456], [3.873, 2.286, 21.957], [4.115, 2.277, 19.87], [9.548, 5.768, 19.87], [6.739, 0.862, 17.627], [2.186, 4.789, 13.608], [9.297, 7.495, 17.924], [6.535, 4.034, 23.063], [2.79, 9.487, 17.868], [9.131, 9.29, 21.976], [2.763, 7.538, 21.68], [8.091, 2.327, 18.21], [1.502, 0.753, 17.537], [9.32, 9.194, 19.808], [0.798, 6.042, 16.84], [6.935, 4.164, 18.071], [9.556, 0.251, 13.422], [0.407, 4.342, 16.474], [9.132, 9.136, 12.648], [6.995, 6.948, 18.867], [6.359, 10.029, 16.511], [9.773, 7.789, 15.228], [4.35, 7.611, 15.952], [1.602, 6.647, 13.702], [6.826, 5.823, 17.486], [4.797, 8.714, 12.814], [9.614, 3.713, 17.551], [7.768, 8.934, 16.804], [4.109, 3.788, 17.856], [1.631, 3.851, 17.695], [10.336, 0.097, 15.015], [0.123, -0.056, 16.669], [3.104, 6.133, 15.807], [7.992, 8.487, 18.779], [1.266, 3.971, 12.113]]}, "run_times": ["melt and quench of 2 cells with the learned potential PET-MAD, 64 runs (165 atoms): 2,324 to 6,083 s each on 4 vCPUs (AMD EPYC, Intel Xeon).", "r²SCAN relaxation, 128 runs (165 atoms): 109 to 715 s each on 16 vCPUs (AMD EPYC, Intel Xeon).", "HSE06 single point, 4 runs (165 atoms): 461 to 932 s each on 16 vCPUs (AMD EPYC, Intel Xeon)."]}